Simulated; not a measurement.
{"formula": "SrCN2", "space_group": "R-3m", "property": "point defect", "of": {"defect": "interstitial Sr"}, "method": {"name": "r²SCAN supercell at one k-point, searched from several starting structures in PBEsol, relaxed in VASP, given its energies by single points in our DFT code, corrected for its size, and set against HSE06's band edges", "program": "VASP 6.6.1 for the supercells' structures, with our DFT code for their energies, our DFT code for the band edges and the permittivity, and pydefect 0.10.1 for the correction", "known_error": "This sort of defect wasn't checked systematically, but donors' levels deeper than 0.1 eV were 0.4 eV from measured ones on average, and anion vacancies' 0.6 eV; formation energies were 0.5 eV off for Schottky and Frenkel pairs, nearly all in halides, and a like calculation of neutral oxygen vacancies was 0.8 eV off. All those tests but the oxygen vacancies' had VASP's energies for the supercells, and not our DFT code's. The cells weren't relaxed again in our DFT code, which would usually change the energies only slightly. A capture's relaxation and emission peak are more sensitive to that."}, "notes": ["Charges from +2 to −2 were calculated, in a supercell of 48 atoms whose images lie 9.7 Å apart. There, at one mean-value k-point, away from Γ, VASP relaxed eleven defect structures with PBEsol, and then, with r²SCAN, the best at each charge that the defect held. A relaxation stops, often at its first step in the second functional, once it is predicted to gain under 4 meV more in the first or 8 meV in the second, and that gain is counted. One that runs out of steps may have up to 50 meV left. The size correction (after Kumagai and Oba) uses a static permittivity of 6.2 to 9.5 by axis.", "The remaining notes are on the crystal's structure and ground state.", "The gap in r²SCAN is typically 20 to 30% too narrow, by our tests."], "caution": "Some of these results are doubtful; see the notes after them.", "values": {"host_band_gap_eV": 4.38, "stable_charges": [2, 1, 0], "further_charges_may_be_stable": true, "transition_levels": [{"charges": "+2/+1", "above_valence_band_eV": 2.17, "below_conduction_band_eV": 2.21}, {"charges": "+1/0", "above_valence_band_eV": 3.47, "below_conduction_band_eV": 0.91}], "formation_energy_with_fermi_level_at_valence_band_top_eV": {"+2": -3.25, "+1": -1.08, "0": 2.39}, "formation_energy_with_fermi_level_in_mid_gap_eV": 1.11, "growth_for_these_energies": {"favours_the_defect": "most", "chemical_potentials_from_elements_at_0_K_eV": {"Sr": -0.12}, "in_equilibrium_with": ["solid Sr₂C₃ from our own calculations", "solid Sr₂N from the Materials Project"]}, "opposite_growth": {"chemical_potentials_from_elements_at_0_K_eV": {"Sr": -1.87}, "in_equilibrium_with": ["elemental C", "N₂ gas at 1000 K and 1 bar"], "adds_to_formation_energy_eV": 1.74}, "unpaired_electrons": {"+2": 0, "+1": 1, "0": 0}, "capture_of_a_carrier": {"charge_before": 2, "captures": "electron", "zero_phonon_line_eV": 2.21, "relaxation_energy_eV": 1.48, "mean_phonon_energy_meV": 25, "huang_rhys_factor": null, "classical_barrier_to_nonradiative_capture_eV": 0.09, "emission_peak_if_radiative_eV": 0.74, "emission_width_at_300_K_eV": 0.68}}, "structure": {"cell": {"a": 3.973, "c": 15.095}, "sites": [["Sr", "3a", 0, 0, 0], ["C", "3b", 0, 0, 0.5], ["N", "6c", 0, 0, 0.4185]], "relaxed_in": "r²SCAN", "starting_structure": "a measured one from the Crystallography Open Database"}, "ground_state": {"method": "r²SCAN", "program": "our DFT code", "energy_above_hull_meV_per_atom": 0, "magnetic_order": "none"}, "notes_on_the_results": {"notes": ["Aligned by the mean electrostatic potential, HSE06's valence-band top lies 0.50 eV below r²SCAN's, and its conduction-band bottom 0.33 eV above r²SCAN's, whose gap is 3.55 eV with the supercell's settings. Unless it is said below, a deep level stays put while those edges move, so its depth changes by that edge's shift.", "The formation energies and levels are from single points in our DFT code with r²SCAN, at the same k-point, on the structures that VASP relaxed: the perfect cell's and the defect's at charges of +2, +1, 0, −1 and −2. The elements' energies are our DFT code's too, as the chemical potentials are. The structures, the spins, the orbitals that decide which states count and the relaxation that follows a capture are VASP's. So are r²SCAN's own gap and band edges above.", "At a charge of +2, it has 3 C at 2.50 Å, 6 N at 2.51 to 2.79 Å and 4 Sr at 3.38 to 3.48 Å. At a charge of +1, with one unpaired electron and 54% of the atoms' spin on two Sr, it has 3 C at 2.59 to 2.64 Å and 6 N at 2.70 to 2.92 Å, and one Sr atom has moved 1.9 Å away from it. At a charge of 0, it has 6 N at 2.41 to 2.75 Å and 3 C at 2.54 to 2.70 Å, and one Sr atom has moved 1.2 Å away from it. At a charge of −1, with one unpaired electron and 69% of the atoms' spin on one C and two N, it has 6 N at 2.44 to 2.78 Å and 3 C at 2.55 to 2.71 Å, and one Sr atom has moved 0.8 Å away from it.", "From its element at 0 K, whatever else that would form, it costs 0.13 eV less.", "At a charge of +2 the defect can capture an electron from the conduction-band bottom, which frees 2.21 eV. The atoms then move, by 17.5 amu^½ Å in mass-weighted distance, and give 1.48 eV to phonons, so the emission peaks at 0.74 eV. Of that relaxation, 0.48 eV is the correction for the cell's size, mostly for the ions' polarisation beyond it. The motion and its forces are only those within the cell. By the forces that set off that motion, the phonons' mean energy is 25 meV, and so the Huang–Rhys factor is 58. That makes the band 0.46 eV wide at half its height in the cold, and 0.68 eV at 300 K. The two states' parabolas cross 0.09 eV up, which is the classical barrier to capture without light. Any error in HSE06's gap passes into these energies. Stiff modes rule the phonons' mean energy, and far softer ones the atoms' motion, so that Huang–Rhys factor can't be trusted. In our tests in GaN, this method's emission peaks were 0.15 to 0.9 eV too low.", "At a charge of −1 the defect has more electrons than its kind usually holds. The extra electrons may be trapped on the host's atoms beside it, and no run shows whether they would be lower if trapped far away.", "A charge more negative than 0 would be unusual for this defect, and isn't counted. Whether a charge more negative than 0 is stable isn't known, since that turns on an energy that this method can't give.", "These numbers aren't settled, and are only for information. With the Fermi level at the valence-band top, the formation energy came out at 6.70 eV at a charge of −1 and 11.12 eV at −2. Counted from the valence-band top, the runs put the level (0/−1) at 4.31 eV.", "N₂ is taken as no richer than at 1000 K and 1 bar, and all else is at 0 K. With the Fermi level less than 1.62 eV above the valence-band top its energy is below zero, so it would form until it had pushed the Fermi level back.", "The size correction reaches 1.7 eV, so the energy at a charge of +2 is less sure. Only its likeliest places were calculated, so a lower one may have been missed. Only the nearest neighbours are listed, so longer bonds may be left out. HSE06 often makes so wide a gap too narrow, by a few tenths of an eV or, in the widest, by over 2 eV, so levels may lie further from one edge or both than is given, and one just inside the true gap may be missed. The edges' error also passes into the formation energies of charged states, and of those with a shallow or localised carrier.", "Another form of this crystal is 1 meV per atom lower, so this one may be unstable to a distortion that this supercell can't hold."]}, "run_times": {"this_property": ["Our DFT code, r²SCAN single point, 7 runs: from 4 s (4 atoms, 196 k-points) to 56 s (49 atoms, 1 k-point, spin-polarised, charged cell) on 4 vCPUs, summing to 4.0 min.", "Our DFT code, HSE06 single point with band energies (4 atoms, 108 k-points, bands at 2 k-points): 7 s on 16 vCPUs (AMD EPYC).", "Our DFT code, r²SCAN single point with band energies (4 atoms, 320 k-points, bands at 4 k-points): 6 s on 4 vCPUs (AMD EPYC).", "Our DFT code, r²SCAN DFPT Γ-point phonons, permittivity and Born charges with their ground state (4 atoms, 196 k-points, further k-points of its own for the field's response): 16 s on 4 vCPUs (AMD EPYC).", "pydefect, finite-size charge corrections, 16 runs: 2 to 4 s each on 4 vCPUs, summing to 38 s.", "Its runs, timed or not, include those on the perfect crystal, and any on an element, but not those behind its hull of competing phases."]}}